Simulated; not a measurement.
{"material": "amorphous Si₈₇B₁₃ oxynitride with 31% N", "family": "silicate glasses and oxynitrides", "design": {"base": "Si", "second": "B", "second_percent": 13, "third": null, "third_percent": 0, "fourth": null, "fourth_percent": 0, "nitrogen": 31}, "nominal_atomic_percent": {"B": 4.86, "N": 19.41, "O": 43.21, "Si": 32.52}, "method": "One cell of this glass, which learned potentials quenched from the melt and DFT then relaxed. One cell's values scatter about the glass's. Springs kept the hot anions from pairing. So fast a quench leaves more disorder than a real glass has, and the composition may really crystallise or unmix. VASP then calculated the cells in r²SCAN+rVV10 at one k-point, without spin. A learned potential proposes how the ions follow a strain or a field, and directions in which it slides are pinned. That can leave one cell's modulus a fifth too high. The moduli are Voigt's averages, an upper bound. Neighbours are counted within 1.32 times the cation's usual distance to its three nearest anions, and their means are over the cations. The mean bond length averages each kind of bond's median. The formation energy is from the elements' crystals and molecules, with no correction. The electrons' responses are plain r²SCAN's. The spectrum is of independent electrons on a finer mesh, with the empty bands raised by HSE06's shift. Tauc's line is fitted where α is 30,000 to 200,000 per cm, and no gap is given where it ends well below the cells' lowest transitions. The index is at 633 nm, from ε∞ in a finite field, with that spectrum's dispersion.", "check_against_measurements": {"summary": "Against measurements on dense films and bulk glasses of oxides and oxynitrides, this method's mean error, and its root-mean-square error in a change, were: density 1% low and 5% (45 cases); Young's modulus 18% low and 21% (29 cases); index 1% high and 3% (34 cases); dielectric constant κ 3% low and 37% (76 cases); Tauc gap 13% low and 23% (31 cases, and 1 with no value). Over amorphous materials of all sorts, they were 1% high and 2% for 50 bond lengths, and 1% high and 13% for 53 coordination numbers. No formation energy or thermal conductivity was compared.", "properties": {"density": {"bar": "met", "least_change_taken_as_resolved": "12%"}, "Young's modulus": {"bar": "missed, with an error in a change of 21% (23% among films), against a bar of 11% and 64% for predicting no change", "least_change_taken_as_resolved": "26%"}, "refractive index": {"bar": "missed, with an error in a change of 4.1% among films, against a bar of 3.5% and 19% for predicting no change", "least_change_taken_as_resolved": "7%"}, "dielectric constant κ": {"bar": "missed, with an error in a change of 37% (45% among films), against a bar of 15% and 90% for predicting no change", "least_change_taken_as_resolved": "57%"}, "Tauc gap": {"bar": "missed, with an error in a change of 23%, against a bar of 9% and 39% for predicting no change", "least_change_taken_as_resolved": "26%"}, "mean bond length": {"bar": "missed, with an error in a change of 2.7% among films, against a bar of 2% and 22% for predicting no change", "least_change_taken_as_resolved": "4%"}, "mean coordination number": {"bar": "missed, with an error in a change of 13% (15% among films), against a bar of 10% and 69% for predicting no change", "least_change_taken_as_resolved": "17%"}}}, "caution": "Some of these results are doubtful; see the notes after them.", "atoms_in_the_cell": {"B": 5, "N": 19, "O": 41, "Si": 31}, "density_g_per_cm3": 2.304, "youngs_modulus_gpa": 87.508, "mean_coordination": 3.75, "mean_bond_length_angstrom": 1.64, "formation_energy_ev_per_atom": -2.203, "bulk_modulus_gpa": 55.814, "shear_modulus_gpa": 35.323, "failures": [], "structure_from_the_learned_potential": {"cubic_cell_side_angstrom": 10.997, "positions_angstrom": {"B": [[10.985, 3.981, 10.035], [1.213, 8.856, 6.281], [8.762, 3.718, 8.474], [7.63, 10.05, 5.415], [9.723, 5.065, 3.754]], "N": [[6.533, 9.241, 2.639], [6.717, 0.064, 4.86], [9.278, 5.377, 2.584], [9.898, 4.749, 5.086], [0.804, 0.199, 9.214], [5.401, 0.961, 2.62], [6.592, 6.371, 3.183], [4.672, 2.68, 0.502], [0.868, 5.156, 10.047], [10.867, 0.392, 3.765], [9.242, 7.2, 6.774], [9.11, 9.813, 8.497], [2.68, 6.758, 8.79], [7.087, 8.875, 6.037], [0.497, 5.821, 7.308], [9.83, 4.375, 9.213], [2.103, 7.727, 6.079], [4.786, 4.687, 4.543], [4.546, 8.228, 10.228]], "O": [[3.299, 5.433, 6.73], [2.402, 8.689, 0.763], [8.617, 7.531, 4.244], [8.46, 7.75, 1.629], [0.345, 2.801, 10.59], [2.568, 3.322, 5.687], [10.206, 7.304, 9.194], [0.057, 9.34, 1.899], [10.688, 0.693, 0.862], [4.488, 7.69, 1.998], [3.464, 4.257, 9.591], [2.828, 1.738, 9.752], [0.068, 6.964, 4.773], [2.208, 10.331, 2.841], [3.143, 6.174, 0.347], [6.798, 1.188, 7.25], [8.954, 10.27, 5.3], [7.812, 9.58, 10.985], [2.508, 1.07, 7.223], [7.629, 3.228, 9.045], [4.912, 10.845, 0.166], [5.169, 2.348, 8.845], [4.924, 8.238, 4.595], [3.52, 10.313, 8.949], [7.295, 0.803, 9.752], [7.375, 3.975, 4.729], [8.764, 10.483, 2.229], [1.88, 7.792, 3.144], [10.509, 0.655, 6.701], [0.286, 8.952, 7.321], [4.855, 10.284, 6.447], [2.474, 1.055, 4.623], [8.816, 3.647, 7.109], [2.212, 5.525, 4.396], [9.097, 2.049, 5.013], [4.672, 1.802, 5.844], [6.197, 9.755, 8.969], [1.281, 9.855, 5.374], [4.804, 7.892, 7.373], [9.689, 1.265, 9.27], [6.846, 6.227, 5.825]], "Si": [[6.196, 10.774, 3.3], [10.938, 1.255, 10.352], [3.359, 4.695, 5.259], [5.729, 0.658, 6.136], [2.421, 0.558, 8.752], [4.067, 7.64, 8.743], [4.828, 9.922, 9.863], [10.322, 0.123, 8.238], [5.366, 8.782, 6.086], [6.289, 5.232, 4.564], [4.064, 2.794, 9.987], [9.855, 0.636, 5.184], [4.977, 1.229, 1.086], [8.266, 6.694, 2.856], [10.359, 10.795, 2.19], [8.71, 3.546, 5.514], [9.87, 8.32, 7.954], [5.627, 7.794, 3.137], [3.055, 1.831, 5.897], [7.931, 7.423, 5.714], [10.768, 5.793, 8.884], [3.66, 7.665, 0.639], [1.617, 9.001, 2.128], [10.415, 6.136, 6.011], [1.485, 10.917, 4.169], [6.718, 1.93, 8.728], [7.9, 9.249, 1.565], [1.667, 7.012, 4.515], [2.519, 5.479, 10.026], [2.116, 6.395, 7.189], [7.684, 10.232, 9.509]]}}, "structure_relaxed_by_dft": {"cubic_cell_side_angstrom": 11.001, "positions_angstrom": {"B": [[10.984, 3.982, 10.036], [1.213, 8.866, 6.29], [8.762, 3.722, 8.473], [7.629, 10.039, 5.42], [9.756, 5.062, 3.743]], "N": [[6.531, 9.243, 2.638], [6.719, 0.05, 4.857], [9.306, 5.397, 2.583], [9.917, 4.742, 5.08], [0.801, 0.208, 9.212], [5.407, 0.973, 2.625], [6.593, 6.369, 3.18], [4.684, 2.688, 0.5], [0.868, 5.156, 10.047], [10.863, 0.386, 3.765], [9.246, 7.192, 6.779], [9.111, 9.814, 8.493], [2.671, 6.763, 8.794], [7.087, 8.867, 6.047], [0.504, 5.82, 7.309], [9.833, 4.38, 9.206], [2.1, 7.737, 6.088], [4.796, 4.673, 4.547], [4.537, 8.238, 10.231]], "O": [[3.326, 5.451, 6.731], [2.398, 8.696, 0.763], [8.615, 7.521, 4.249], [8.465, 7.754, 1.632], [0.331, 2.799, 10.59], [2.573, 3.334, 5.714], [10.216, 7.308, 9.201], [0.053, 9.347, 1.901], [10.679, 0.688, 0.858], [4.486, 7.695, 1.999], [3.461, 4.26, 9.595], [2.832, 1.738, 9.768], [0.074, 6.974, 4.778], [2.209, 10.332, 2.851], [3.143, 6.177, 0.349], [6.799, 1.182, 7.25], [8.955, 10.266, 5.306], [7.817, 9.584, 10.988], [2.516, 1.075, 7.235], [7.632, 3.22, 9.042], [4.918, 10.854, 0.174], [5.167, 2.35, 8.843], [4.918, 8.231, 4.594], [3.527, 10.326, 8.958], [7.278, 0.798, 9.755], [7.393, 3.981, 4.715], [8.754, 10.488, 2.234], [1.883, 7.795, 3.145], [10.51, 0.659, 6.703], [0.287, 8.967, 7.337], [4.854, 10.282, 6.442], [2.456, 1.068, 4.637], [8.801, 3.666, 7.105], [2.222, 5.537, 4.415], [9.1, 2.046, 5.018], [4.671, 1.794, 5.839], [6.2, 9.747, 8.974], [1.28, 9.872, 5.386], [4.807, 7.891, 7.375], [9.677, 1.262, 9.268], [6.843, 6.219, 5.821]], "Si": [[6.209, 10.783, 3.294], [10.93, 1.254, 10.352], [3.373, 4.698, 5.266], [5.732, 0.652, 6.129], [2.42, 0.561, 8.763], [4.06, 7.644, 8.744], [4.834, 9.928, 9.871], [10.326, 0.118, 8.237], [5.366, 8.776, 6.087], [6.294, 5.226, 4.555], [4.064, 2.797, 9.986], [9.855, 0.628, 5.186], [4.987, 1.239, 1.09], [8.271, 6.689, 2.852], [10.35, 10.801, 2.192], [8.721, 3.548, 5.509], [9.876, 8.318, 7.955], [5.63, 7.794, 3.136], [3.054, 1.837, 5.907], [7.931, 7.415, 5.723], [10.774, 5.798, 8.889], [3.659, 7.671, 0.638], [1.614, 9.006, 2.131], [10.422, 6.133, 6.009], [1.479, 10.925, 4.175], [6.716, 1.927, 8.726], [7.897, 9.249, 1.565], [1.675, 7.027, 4.525], [2.517, 5.485, 10.026], [2.124, 6.392, 7.189], [7.69, 10.234, 9.51]]}}, "notes_on_the_results": {"known_limit": "Over the 6 cells of amorphous Si₈₇B₁₃ oxynitride with 31% N, 6 of the 29 B atoms have only two neighbours. The learned potential's fast quench often leaves such atoms, so boron's coordination here, and the properties that depend on it, needn't be a real glass's."}, "run_times": ["melt and quench on the learned potential PET-MAD-S 1.6, 6 runs (96 to 102 atoms): 3,687 to 8,559 s each on 4 vCPUs (AMD EPYC, Intel Xeon).", "r²SCAN+rVV10 relaxation in VASP, 6 runs (96 to 102 atoms): 210 to 412 s each on 16 vCPUs (AMD EPYC, Intel Xeon).", "r²SCAN response to a field in VASP, 4 runs (99 to 102 atoms): 653 to 854 s each on 16 vCPUs (Intel Xeon).", "r²SCAN+rVV10 force constants in VASP, 4 runs (99 to 102 atoms): 347 to 502 s each on 16 vCPUs (AMD EPYC, Intel Xeon).", "r²SCAN+rVV10 elastic constants in VASP, 6 runs (96 to 102 atoms): 487 to 1,178 s each on 16 vCPUs (AMD EPYC, Intel Xeon).", "HSE06 levels in VASP, 4 runs (99 to 102 atoms): 84 to 120 s each on 16 vCPUs (Intel Xeon).", "r²SCAN optical spectrum in VASP, 4 runs (99 to 102 atoms): 360 to 635 s each on 16 vCPUs (AMD EPYC, Intel Xeon).", "r²SCAN response to a field in VASP (again, by damped steps, as the Born charges had missed their sum rule), 2 runs (99 atoms): 1,959 to 2,330 s each on 16 vCPUs (AMD EPYC)."]}